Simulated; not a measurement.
{"formula": "Ba2Au3Ga", "space_group": "Fmmm", "property": "electric field gradients and quadrupole couplings", "method": {"name": "r²SCAN", "program": "dft", "known_error": "These runs use's own PAW data, which differ from the ground state's."}, "notes": ["The gradients are for atoms at rest. Vzz is the tensor's principal value of largest size. A coupling is the size of eQVzz/h, for the isotope's tabulated quadrupole moment Q (Stone, IAEA, INDC(NDS)-0833, 2021). A site's number counts its element's sites in the structure's order.", "Spin–orbit coupling is left out, which can move the gradients at and beside Au. In our tests it moved some heavy elements' by next to nothing, and Bi's in Bi₂Se₃ by over half."], "caution": "Some of these results are doubtful; see the notes after them.", "values": {"sites": {"Ba1": {"Vzz_1e21_V_per_m2": -4.27, "asymmetry": 0.29, "isotope": "137Ba", "quadrupole_coupling_size_MHz": 24.4, "highest_NQR_line_MHz": 12.4}, "Ba2": {"Vzz_1e21_V_per_m2": -5.71, "asymmetry": 0.07, "isotope": "137Ba", "quadrupole_coupling_size_MHz": 32.6, "highest_NQR_line_MHz": 16.3}, "Au1": {"Vzz_1e21_V_per_m2": 27.4, "asymmetry": 0.34, "Vzz_axis": "along a", "isotope": "197Au", "quadrupole_coupling_size_MHz": 362, "highest_NQR_line_MHz": 185}, "Au2": {"Vzz_1e21_V_per_m2": 32.2, "asymmetry": 0.51, "Vzz_axis": "along a", "isotope": "197Au", "quadrupole_coupling_size_MHz": 426, "highest_NQR_line_MHz": 222}, "Ga": {"Vzz_1e21_V_per_m2": 8.41, "asymmetry": 0.31, "isotope": "69Ga", "quadrupole_coupling_size_MHz": 34.8, "highest_NQR_line_MHz": 17.6}}}, "structure": {"cell": {"a": 8.865, "b": 9.476, "c": 16.211}, "sites": [["Ba", "8f", 0.25, 0.25, 0.25], ["Ba", "8g", 0.2408, 0, 0], ["Au", "8i", 0, 0, 0.1734], ["Au", "16m", 0, 0.2361, 0.413], ["Ga", "8i", 0, 0, 0.3335]], "relaxed_in": "r²SCAN", "starting_structure": "a calculated one from the Alexandria database"}, "ground_state": {"method": "r²SCAN", "program": "dft", "energy_above_hull_meV_per_atom": 44, "magnetic_order": "none"}, "notes_on_the_results": {"notes": ["By Löwdin's projections in the DFT code, Au1's d orbitals hold 9.69 electrons, and dxy + dx²−y² − (dxz + dyz)/2 − dz² is −0.03, with z along the axis of Vzz; Au2's d orbitals hold 9.70 electrons, and dxy + dx²−y² − (dxz + dyz)/2 − dz² is −0.03, with z along the axis of Vzz. These counts move charge from anions to cations, so they compare only between sites with like neighbours, and to about 0.03 electron. A positive imbalance makes Vzz more positive, but uneven p orbitals, which aren't counted, often outweigh it.", "The gradient at Au1 and Au2 is less sure than the known error says. Those of linear gold(I) were 11 to 38% too small, and those of square-planar gold(III) up to 1.9 mm/s off, most of all where the measured one is near zero.", "At Ba1, Ba2 and Ga, a coarser mesh of k-points may change the gradient by up to a quarter, or by 0.04 × 10²¹ V/m² where it is small.", "The remaining notes are on the crystal's structure and ground state.", "Another structure of this formula, one from Alexandria in space group Pmm2, lies 15 meV per atom below the crystal."]}, "run_times": {"this_property": ["r²SCAN single point with electric field gradients (12 atoms, 576 k-points): 96 s on 4 vCPUs (Intel Xeon).", "r²SCAN single point with electric field gradients on a coarser k-mesh as a check (12 atoms, 256 k-points): 32 s on 4 vCPUs (Intel Xeon).", "r²SCAN single point (12 atoms, 256 k-points): 16 s on 16 vCPUs (AMD EPYC).", "Together these used 13 vCPU-minutes."]}}